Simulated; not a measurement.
{"formula": "LaY2As3", "space_group": "Immm", "property": "electric field gradients and quadrupole couplings", "method": {"name": "r²SCAN+rVV10", "program": "dft", "known_error": "In our tests on 74 crystals, 83 quadrupole couplings of various elements lay typically 10% from the measured ones, and within 25% four times in five, though small ones can be far off."}, "notes": ["The gradients are for atoms at rest. Vzz is the tensor's principal value of largest size. A coupling is the size of eQVzz/h, for the isotope's tabulated quadrupole moment Q (Stone, IAEA, INDC(NDS)-0833, 2021). A site's number counts its element's sites in the structure's order."], "caution": "Some of these results are doubtful; see the notes after them.", "structure": {"cell": {"a": 4.189, "b": 5.95, "c": 12.579}, "sites": [["La", "2a", 0, 0, 0], ["Y", "4i", 0, 0, 0.3342], ["As", "2d", 0.5, 0, 0.5], ["As", "4j", 0.5, 0, 0.174]], "relaxed_in": "r²SCAN+rVV10", "starting_structure": "a calculated one from the Alexandria database"}, "values": {"sites": {"La": {"Vzz_1e21_V_per_m2": -3.17, "asymmetry": 0.07, "isotope": "139La", "quadrupole_coupling_size_MHz": 15.8, "highest_NQR_line_MHz": 3.38}, "Y": {"Vzz_1e21_V_per_m2": 1.46, "asymmetry": 0.01}, "As1": {"Vzz_1e21_V_per_m2": -4.08, "asymmetry": 0.21, "Vzz_axis": "along b (towards a neighbouring La)", "isotope": "75As", "quadrupole_coupling_size_MHz": 30.7, "highest_NQR_line_MHz": 15.5}, "As2": {"Vzz_1e21_V_per_m2": 2.77, "asymmetry": 0.15, "Vzz_axis": "along b (towards a neighbouring Y)", "isotope": "75As", "quadrupole_coupling_size_MHz": 20.8, "highest_NQR_line_MHz": 10.5}}}, "ground_state": {"method": "r²SCAN+rVV10", "program": "dft", "energy_above_hull_meV_per_atom": 24, "magnetic_order": "none"}, "notes_on_the_results": {"notes": ["By Löwdin's projections, As1's p orbital along the axis of Vzz holds 1.33 electrons, and the two across it 1.36 each on average; As2's p orbital along the axis of Vzz holds 1.35 electrons, and the two across it 1.35 each on average. These counts move charge from anions to cations, so they compare only between sites with like neighbours, and to about 0.03 electron. In our tests an imbalance of under 0.2 electron followed the gradient poorly.", "At La and Y, a coarser mesh of k-points may change the gradient by up to a quarter, or by 0.04 × 10²¹ V/m² where it is small.", "The remaining notes are on the crystal's structure and ground state.", "Another structure of this formula, one from OQMD in space group P-3m1, lies 11 meV per atom below the crystal."]}, "run_times": {"this_property": ["r²SCAN+rVV10 single point with electric field gradients, 2 runs (6 atoms): 9 s (1,125 k-points) and 15 s (2,560 k-points) on 16 vCPUs (AMD EPYC).", "r²SCAN+rVV10 single point (6 atoms, 540 k-points): 22 s on 4 vCPUs (AMD EPYC).", "Together these used 7.9 vCPU-minutes."]}}